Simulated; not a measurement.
{"formula": "MgCrPuO6", "space_group": "P-31c", "property": "electric field gradients and quadrupole couplings", "method": {"name": "r²SCAN+U (U = 1 eV on Cr and 1 eV on Pu)", "program": "dft", "known_error": "In our tests on 74 crystals, none a known magnet or with a U, 83 quadrupole couplings lay typically 10% from the measured ones, but small ones can be far off, and in four salts with nearly degenerate d orbitals Fe's Mössbauer splittings were mostly 1.6 to 3 times too large."}, "notes": ["The gradients are for atoms at rest. Vzz is the tensor's principal value of largest size. A coupling is the size of eQVzz/h, for the isotope's tabulated quadrupole moment Q (Stone, IAEA, INDC(NDS)-0833, 2021).", "Spin–orbit coupling is left out, which can move the gradients at and beside Pu. In our tests it moved some heavy elements' by next to nothing, and Bi's in Bi₂Se₃ by over half.", "The gradients are those of the magnetic state, whose order, uneven filling of the orbitals or slight distortion can give a site a gradient or an asymmetry that the structure's symmetry forbids. Where it makes a site's atoms differ, the largest is given. An NQR line leaves out the hyperfine field of that order, which would split it.", "The remaining notes are on the crystal's structure and ground state.", "In our tests on oxides, the gap in r²SCAN with a U missed measured ones by 0.5 eV on average, and was about as often too wide as too narrow.", "r²SCAN+U can choose the wrong magnetic order, or give one to a crystal that really has none."], "caution": "The crystal's structure or ground state is in some doubt; see the notes after the results.", "values": {"sites": {"Mg": {"Vzz_1e21_V_per_m2": 0.33, "asymmetry": 0.0, "Vzz_axis": "along c", "isotope": "25Mg", "quadrupole_coupling_size_MHz": 1.57, "highest_NQR_line_MHz": 0.472}, "Cr": {"Vzz_1e21_V_per_m2": 1.32, "asymmetry": 0.0, "isotope": "53Cr", "quadrupole_coupling_size_MHz": 4.79, "highest_NQR_line_MHz": 2.39}, "Pu": {"Vzz_1e21_V_per_m2": null}, "O": {"Vzz_1e21_V_per_m2": 5.59, "asymmetry": 0.53, "isotope": "17O", "quadrupole_coupling_size_MHz": 3.46, "highest_NQR_line_MHz": 0.989}}}, "structure": {"cell": {"a": 5.033, "c": 9.017}, "sites": [["Mg", "2c", "1/3", "2/3", 0.25], ["Cr", "2d", "2/3", "1/3", 0.25], ["Pu", "2b", 0, 0, 0], ["O", "12i", 0.0178, 0.3432, 0.63]], "relaxed_in": "r²SCAN+U (U = 1 eV on Cr and 1 eV on Pu)", "starting_structure": "a calculated one from the Alexandria database"}, "ground_state": {"method": "r²SCAN+U", "program": "dft", "energy_above_hull_meV_per_atom": 254, "magnetic_order": "ferromagnetic"}, "notes_on_the_results": {"notes": ["In 10²¹ V/m², Vzz comes out as −22.3 (asymmetry 0.00) at Pu. That isn't given as a value, since the f shell may be partly filled, and this calculation can't be relied on for which of its orbitals are filled.", "The remaining notes are on the crystal's structure and ground state.", "The ground state's moments on plutonium are the spins alone, without the orbital moments that spin–orbit coupling brings. The real moments on plutonium, and their order, may be quite different, or they may vanish.", "The electrons with a U may settle in several states, and this is the lowest that a search found in this cell."]}, "run_times": {"this_property": ["r²SCAN+U single point with electric field gradients (18 atoms, 256 k-points, spin-polarised): 36 s on 16 vCPUs (Intel Xeon)."]}}